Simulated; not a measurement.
{"material": "amorphous Ta₆₈Y₁₇Hf₁₅ oxide", "family": "amorphous high-κ oxides", "design": {"base": "Ta", "second": "Hf", "second_percent": 15, "third": "Y", "third_percent": 17, "fourth": null, "fourth_percent": 0, "nitrogen": 0}, "nominal_atomic_percent": {"Hf": 4.61, "O": 69.28, "Ta": 20.89, "Y": 5.22}, "method": "One cell of this glass, which learned potentials quenched from the melt and DFT then relaxed. One cell's values scatter about the glass's. Springs kept the hot anions from pairing. So fast a quench leaves more disorder than a real glass has, and the composition may really crystallise or unmix. VASP then calculated the cells in r²SCAN+rVV10 at one k-point, without spin. A cell counts as relaxed if no force is over 0.15 eV/Å. A learned potential proposes how the ions follow a strain or a field, and directions in which it slides are pinned. That can leave one cell's modulus a fifth too high. The moduli are Voigt's averages, an upper bound. Neighbours are counted within 1.32 times the cation's usual distance to its three nearest anions, and their means are over the cations. The mean bond length averages each kind of bond's median. The formation energy is from the elements' crystals and molecules, whose runs had their own cutoff and k-meshes, with no correction. The electrons' responses are plain r²SCAN's. The spectrum is of independent electrons on a finer mesh, with the empty bands raised by HSE06's shift. Tauc's line is fitted where α is 30,000 to 200,000 per cm, and no gap is given where it ends well below the cells' lowest transitions. The index is at 633 nm, from ε∞ in a finite field, with that spectrum's dispersion.", "check_against_measurements": {"summary": "Against measurements on dense films and bulk glasses of oxides and oxynitrides, this method's mean error, and its root-mean-square error in a change, were: density 1% low and 5% (45 cases); Young's modulus 18% low and 21% (29 cases); index 1% high and 3% (34 cases); dielectric constant κ 3% low and 37% (76 cases); Tauc gap 13% low and 23% (31 cases, and 1 with no value). Over amorphous materials of all sorts, they were 1% high and 2% for 50 bond lengths, and 1% high and 13% for 53 coordination numbers. No formation energy or thermal conductivity was compared.", "properties": {"density": {"bar": "met", "least_change_taken_as_resolved": "12%"}, "Young's modulus": {"bar": "missed, with an error in a change of 21% (23% among films), against a bar of 11% and 64% for predicting no change", "least_change_taken_as_resolved": "26%"}, "refractive index": {"bar": "missed, with an error in a change of 4.1% among films, against a bar of 3.5% and 19% for predicting no change", "least_change_taken_as_resolved": "7%"}, "dielectric constant κ": {"bar": "missed, with an error in a change of 37% (45% among films), against a bar of 15% and 90% for predicting no change", "least_change_taken_as_resolved": "57%"}, "Tauc gap": {"bar": "missed, with an error in a change of 23%, against a bar of 9% and 39% for predicting no change", "least_change_taken_as_resolved": "26%"}, "mean bond length": {"bar": "missed, with an error in a change of 2.7% among films, against a bar of 2% and 22% for predicting no change", "least_change_taken_as_resolved": "4%"}, "mean coordination number": {"bar": "missed, with an error in a change of 13% (15% among films), against a bar of 10% and 69% for predicting no change", "least_change_taken_as_resolved": "17%"}}}, "atoms_in_the_cell": {"Hf": 5, "O": 70, "Ta": 21, "Y": 5}, "density_g_per_cm3": 7.521, "youngs_modulus_gpa": 101.208, "mean_coordination": 6.0, "mean_bond_length_angstrom": 2.054, "formation_energy_ev_per_atom": -3.24, "bulk_modulus_gpa": 92.556, "shear_modulus_gpa": 38.402, "failures": [], "structure_from_the_learned_potential": {"cubic_cell_side_angstrom": 11.169, "positions_angstrom": {"Hf": [[5.63, 5.088, 8.337], [7.921, 6.165, 10.878], [1.02, 3.954, 5.594], [4.835, 10.551, 9.124], [10.47, 5.694, 1.722]], "O": [[0.566, 6.876, 2.825], [3.532, 1.5, 3.06], [9.016, 0.13, 7.309], [6.212, 0.42, 4.479], [0.709, 1.245, 2.679], [9.708, 1.946, 9.166], [8.77, 2.402, 6.353], [4.288, 6.62, 7.845], [9.511, 7.475, 5.34], [3.157, 9.989, 8.078], [6.04, 3.25, 4.792], [3.624, 4.445, 1.877], [7.039, 4.408, 0.292], [5.807, 2.391, 1.993], [2.746, 3.22, 5.667], [7.939, 10.636, 0.583], [6.209, 5.466, 6.413], [1.231, 5.144, 0.945], [4.482, 1.294, 8.906], [2.255, 6.624, 9.771], [8.665, 6.658, 1.812], [4.95, 10.874, 11.111], [10.205, 9.072, 1.702], [8.466, 1.851, 3.72], [7.203, 3.719, 8.466], [5.353, 8.107, 2.958], [1.971, 1.587, 9.579], [4.246, 8.611, 9.887], [6.723, 7.704, 0.865], [10.082, 3.948, 2.558], [9.329, 5.706, 6.95], [1.063, 9.646, 3.053], [2.887, 8.148, 6.471], [2.361, 10.853, 5.065], [6.53, 1.42, 6.973], [4.252, 3.646, 7.941], [7.319, 7.76, 7.04], [9.652, 8.67, 7.837], [6.758, 6.311, 9.381], [1.449, 4.44, 3.634], [7.926, 8.859, 2.982], [7.876, 9.821, 5.372], [1.808, 4.097, 9.085], [5.694, 10.557, 2.339], [6.697, 7.516, 4.713], [7.946, 5.577, 4.077], [0.609, 0.074, 7.174], [1.122, 8.415, 8.108], [10.924, 2.516, 4.802], [3.149, 10.596, 1.807], [0.189, 7.235, 0.246], [2.799, 7.546, 1.666], [9.646, 1.614, 1.169], [8.832, 8.094, 10.581], [4.643, 4.398, 10.292], [1.423, 9.455, 11.116], [11.134, 3.596, 10.511], [4.151, 2.269, 0.206], [0.826, 5.875, 6.231], [10.312, 0.064, 4.758], [7.389, 1.179, 9.8], [0.393, 8.762, 5.759], [6.595, 10.037, 8.364], [10.949, 6.386, 8.803], [10.201, 10.74, 10.234], [9.808, 5.445, 10.977], [4.975, 9.356, 5.337], [0.225, 2.769, 7.203], [3.561, 5.923, 4.09], [5.864, 5.374, 2.302]], "Ta": [[6.273, 9.65, 4.12], [4.694, 0.827, 1.537], [5.344, 3.952, 0.921], [2.354, 5.726, 2.606], [10.146, 2.183, 2.999], [0.483, 2.559, 9.102], [10.766, 7.127, 6.877], [7.122, 1.868, 5.149], [3.052, 7.841, 8.588], [8.415, 8.915, 1.063], [6.919, 6.791, 2.873], [1.812, 9.773, 6.573], [7.839, 2.06, 8.148], [9.015, 0.799, 10.785], [3.59, 2.83, 9.456], [7.888, 6.261, 5.863], [2.076, 0.134, 3.237], [0.676, 5.466, 10.202], [8.006, 9.479, 7.25], [1.106, 8.5, 1.441], [10.387, 1.072, 6.299]], "Y": [[4.622, 8.82, 1.004], [10.863, 8.723, 9.762], [10.074, 9.158, 4.077], [4.047, 3.509, 4.053], [4.62, 7.168, 5.61]]}}, "structure_relaxed_by_dft": {"cubic_cell_side_angstrom": 11.137, "positions_angstrom": {"Hf": [[5.605, 5.071, 8.314], [7.894, 6.135, 10.838], [1.02, 3.959, 5.584], [4.819, 10.522, 9.104], [10.442, 5.688, 1.731]], "O": [[0.577, 6.874, 2.82], [3.524, 1.498, 3.052], [8.97, 0.148, 7.276], [6.165, 0.424, 4.452], [0.715, 1.269, 2.656], [9.675, 1.927, 9.123], [8.737, 2.415, 6.326], [4.27, 6.585, 7.812], [9.496, 7.443, 5.316], [3.13, 9.983, 8.072], [6.029, 3.268, 4.773], [3.612, 4.413, 1.872], [7.037, 4.37, 0.283], [5.805, 2.368, 2.006], [2.735, 3.198, 5.647], [7.897, 10.609, 0.575], [6.185, 5.453, 6.387], [1.224, 5.118, 0.948], [4.496, 1.295, 8.884], [2.244, 6.587, 9.734], [8.645, 6.652, 1.798], [4.92, 10.826, 11.079], [10.181, 9.041, 1.688], [8.436, 1.813, 3.699], [7.189, 3.73, 8.435], [5.324, 8.076, 2.972], [1.98, 1.555, 9.58], [4.249, 8.576, 9.849], [6.703, 7.673, 0.851], [10.026, 3.951, 2.565], [9.313, 5.682, 6.943], [1.052, 9.629, 3.051], [2.89, 8.145, 6.465], [2.349, 10.848, 5.071], [6.493, 1.414, 6.946], [4.23, 3.637, 7.902], [7.301, 7.734, 7.028], [9.633, 8.658, 7.812], [6.719, 6.317, 9.355], [1.41, 4.44, 3.628], [7.896, 8.82, 2.962], [7.875, 9.802, 5.343], [1.8, 4.062, 9.041], [5.704, 10.503, 2.321], [6.703, 7.504, 4.704], [7.918, 5.544, 4.054], [0.59, 0.102, 7.194], [1.115, 8.387, 8.081], [10.887, 2.528, 4.796], [3.151, 10.553, 1.818], [0.193, 7.212, 0.251], [2.796, 7.509, 1.658], [9.621, 1.613, 1.165], [8.811, 8.054, 10.536], [4.637, 4.384, 10.257], [1.444, 9.433, 11.069], [11.105, 3.561, 10.478], [4.162, 2.254, 0.21], [0.857, 5.878, 6.219], [10.298, 0.079, 4.734], [7.345, 1.203, 9.785], [0.403, 8.746, 5.743], [6.595, 10.012, 8.364], [10.908, 6.378, 8.782], [10.162, 10.704, 10.2], [9.787, 5.413, 10.96], [4.975, 9.334, 5.346], [0.221, 2.778, 7.179], [3.556, 5.893, 4.083], [5.839, 5.365, 2.269]], "Ta": [[6.258, 9.616, 4.105], [4.685, 0.809, 1.54], [5.339, 3.919, 0.925], [2.352, 5.712, 2.598], [10.114, 2.18, 2.989], [0.483, 2.504, 9.075], [10.746, 7.113, 6.864], [7.089, 1.863, 5.126], [3.043, 7.816, 8.556], [8.387, 8.882, 1.045], [6.907, 6.77, 2.868], [1.798, 9.776, 6.576], [7.803, 2.055, 8.123], [8.974, 0.8, 10.757], [3.578, 2.826, 9.428], [7.869, 6.239, 5.853], [2.067, 0.144, 3.238], [0.665, 5.434, 10.178], [7.988, 9.458, 7.227], [1.106, 8.487, 1.438], [10.351, 1.103, 6.277]], "Y": [[4.61, 8.78, 0.997], [10.841, 8.699, 9.739], [10.042, 9.136, 4.064], [4.037, 3.501, 4.042], [4.606, 7.145, 5.59]]}}, "run_times": ["melt and quench on the learned potential PET-MAD-S 1.6 (with VASP's single points, to correct its pressure), 5 runs (97 to 101 atoms): 7,321 to 9,645 s each on 4 vCPUs (AMD EPYC).", "r²SCAN+rVV10 relaxation in VASP, 6 runs (97 to 101 atoms): 320 to 2,287 s each on 16 vCPUs (AMD EPYC, Intel Xeon).", "r²SCAN response to a field in VASP, 4 runs (97 to 101 atoms): 1,251 to 3,174 s each on 16 vCPUs (AMD EPYC, Intel Xeon).", "r²SCAN+rVV10 force constants in VASP, 4 runs (97 to 101 atoms): 502 to 925 s each on 16 vCPUs (AMD EPYC, Intel Xeon).", "r²SCAN+rVV10 elastic constants in VASP, 5 runs (98 to 101 atoms): 857 to 1,322 s each on 16 vCPUs (AMD EPYC, Intel Xeon).", "HSE06 levels in VASP, 4 runs (97 to 101 atoms): 207 to 482 s each on 16 vCPUs (AMD EPYC).", "r²SCAN optical spectrum in VASP, 4 runs (97 to 101 atoms): 630 to 1,176 s each on 16 vCPUs (AMD EPYC, Intel Xeon).", "r²SCAN+rVV10 elastic constants in VASP, with no result: 1,196 s on 16 vCPUs (AMD EPYC).", "melt and quench on the learned potential PET-MAD-S 1.6 (101 atoms): 5,703 s on 4 vCPUs (Intel Xeon)."]}